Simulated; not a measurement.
{"formula": "ScGa3N4", "space_group": "Cm", "property": "self-trapping of a carrier as a small polaron", "of": {"carrier": "electron"}, "method": {"name": "r²SCAN supercell at one k-point, searched from several distortions in PBEsol, with the carrier's self-interaction avoided by taking its energy from an orbital of the distorted, neutral cell and its forces from a run with a twentieth of it", "program": "VASP 6.6.1, with our DFT code for the permittivities", "known_error": "In 34 cases in oxides and halides, of which only three were free holes, it agreed with measurement on whether a carrier traps itself."}, "notes": ["A starting distortion around a single atom was calculated for Sc and Ga, and for no other element.", "Only a few of the crystal's bonds and sites were distorted, so a trap elsewhere isn't ruled out.", "The remaining notes are on the crystal's structure and ground state.", "The gap in r²SCAN is typically 20 to 30% too narrow, by our tests."], "values": {"trapping_energy_eV": 0.0}, "structure": {"cell": {"a": 11.922, "b": 3.263, "c": 5.664, "beta": 118.33}, "sites": [["Sc", "2a", 0, 0, 0], ["Ga", "2a", 0.2433, 0, 0.9038], ["Ga", "2a", 0.4974, 0, 0.4916], ["Ga", "2a", 0.7493, 0, 0.4161], ["N", "2a", 0.057, 0, 0.7067], ["N", "2a", 0.3067, 0, 0.3015], ["N", "2a", 0.5645, 0, 0.242], ["N", "2a", 0.8014, 0, 0.8011]], "relaxed_in": "r²SCAN", "starting_structure": "an ordered model of a disordered alloy, made by putting other elements into a structure from the Materials Project or the Crystallography Open Database and relaxing it with the learned potential PET-OMat"}, "ground_state": {"method": "r²SCAN", "program": "our DFT code", "energy_above_hull_meV_per_atom": 135, "magnetic_order": "none"}, "notes_on_the_results": {"notes": ["The supercell has 72 atoms, and its images lie 9.8 Å apart. In that cell, at one mean-value k-point, away from Γ, VASP relaxed five starting distortions with PBEsol, in which none bound the electron, and then the likeliest of them with r²SCAN. In r²SCAN, at that k-point, the undistorted cell's lowest empty orbital is 59% on N and 37% on Ga, counting only what lies within spheres about the atoms, which would miss much of it if it is s-like.", "No self-trapped electron was found. From the likeliest starting structure it spread too far to count as localised in both functionals, even when the forces that it exerts on the atoms were artificially increased. So the trapping energy is given as 0. A large polaron, wider than the cell, isn't ruled out."]}, "run_times": {"this_property": ["Our DFT code, r²SCAN single point (8 atoms, 96 k-points): 5 s on 4 vCPUs (Intel Xeon 6975P-C).", "Our DFT code, r²SCAN DFPT Γ-point phonons, permittivity and Born charges with their ground state (8 atoms, 160 k-points, further k-points of its own for the field's response): 17 s on 16 vCPUs (AMD EPYC)."]}}